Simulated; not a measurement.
{"formula": "FeGa3", "space_group": "P4_2/mnm", "property": "electronic permittivity and Born charges", "method": {"name": "HSE06 perturbation theory, with the ions held, on the structure from r²SCAN", "program": "dft", "known_error": "In our tests of HSE06 on 19 crystals without moments, the electronic permittivity was typically 2% from the measured one, and at worst 35% too low."}, "notes": ["The structure's stability wasn't tested in HSE06.", "The remaining notes are on the crystal's structure and ground state.", "In an intermetallic compound, boride, carbide or silicide of a transition metal, the gap in r²SCAN can be too wide as well as too narrow."], "caution": "Some of these results are doubtful; see the notes after them.", "values": {"electronic_permittivity": null, "refractive_index": null, "principal_refractive_indices": null, "birefringence": null, "reflectance_below_the_gap": null, "electronic_polarisability_Å3_per_formula_unit": null, "electronic_permittivity_tensor": null, "born_charges_e": null}, "structure": {"cell": {"a": 6.185, "c": 6.495}, "sites": [["Fe", "4f", 0.157, 0.157, 0], ["Ga", "4c", 0, 0.5, 0], ["Ga", "8j", 0.3447, 0.3447, 0.2637]], "relaxed_in": "r²SCAN", "starting_structure": "a measured one from the Crystallography Open Database"}, "ground_state": {"method": "r²SCAN", "program": "dft", "energy_above_hull_meV_per_atom": 0, "magnetic_order": "none"}, "notes_on_the_results": {"notes": ["The numbers that follow are only as calculated, and are too unsure to count as results. The response to a field didn't converge with the k-points of our usual mesh, and no finer one was run.", "Electronic permittivity ε∞, with the ions held: 19.25 in the plane of a and b and 20.36 along c, with a mean of 19.62. Well below the gap and above the vibrations, the mean gives a refractive index of 4.430, and the birefringence is 0.125, with the higher index for a field along c.", "Born charges in e, as means over directions: Fe −7.25 (principal values −8.67, −7.14 and −5.94), Ga1 +2.85 (principal values +1.89, +2.69 and +3.96), Ga2 +2.20 (principal values +1.30, +2.14 and +3.16).", "Where the gap without exact exchange is narrow or closed, as it is here, HSE06's electronic permittivity can be far off."]}, "run_times": {"this_property": ["HSE06 single point (16 atoms, 36 k-points): 2.1 min on 16 vCPUs (Intel Xeon).", "HSE06 DFPT permittivity and Born charges with their ground state (16 atoms, 36 k-points): 12 min on 16 vCPUs (AMD EPYC).", "Together these used 3.8 vCPU-hours."]}}